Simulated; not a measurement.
{"material": "amorphous Al₃₉Si₃₁Hf₂₁Zr₉ oxynitride with 50% N", "nominal_atomic_percent": {"Al": 15.96, "Hf": 8.59, "N": 29.54, "O": 29.54, "Si": 12.68, "Zr": 3.68}, "how_its_cells_were_made": "The learned potential PET-MAD-S 1.6 cooled 6 melts of about 103 atoms (starting temperature 4100 to 4400 K) at 91 to 97 K/ps, with its pressure corrected to DFT's, to 45% of their starting temperature, and then to 300 K in a few ps. VASP, in r²SCAN+rVV10 without spin, then relaxed each glass's atoms and volume at 0 K. Springs kept the hot anions from pairing. So fast a quench leaves more disorder than a real glass has, and the composition may really crystallise or unmix.", "cell": "Number 4 of 6. One cell's values scatter about the glass's.", "atoms_in_the_cell": {"Al": 16, "Hf": 9, "N": 30, "O": 31, "Si": 13, "Zr": 4}, "structure": {"method": "A learned potential's quench, last relaxed in r²SCAN+rVV10 by our DFT code.", "cubic_cell_side_angstrom": 10.703, "positions_angstrom": {"Al": [[1.48, 4.73, 3.55], [2.47, 8.39, 1.23], [2.75, 9.36, 8.53], [4.39, 6.17, 2.41], [0.41, 0.39, 1.29], [4.14, 7.34, 5.0], [2.4, 2.7, 1.66], [8.07, 9.28, 2.66], [8.18, 9.39, 7.76], [10.33, 6.98, 1.84], [1.33, 1.48, 4.37], [6.55, 1.17, 8.73], [2.07, 5.49, 0.76], [8.08, 3.03, 0.19], [4.96, 4.01, 0.34], [0.16, 9.5, 3.55]], "Hf": [[6.91, 7.01, 4.75], [9.18, 2.24, 6.79], [9.23, 5.88, 7.27], [6.17, 2.79, 5.89], [5.55, 9.58, 6.4], [0.37, 2.68, 10.13], [6.94, 6.32, 0.2], [0.9, 0.45, 6.97], [3.43, 4.49, 8.42]], "N": [[1.16, 7.1, 0.69], [6.57, 10.04, 8.41], [5.69, 5.12, 1.64], [9.72, 1.69, 0.87], [9.5, 3.92, 10.2], [2.95, 0.46, 7.99], [9.42, 8.08, 7.92], [4.37, 8.54, 8.32], [5.42, 7.34, 6.28], [5.11, 0.92, 6.13], [4.18, 7.88, 1.8], [4.36, 9.11, 4.39], [10.09, 9.93, 10.65], [9.12, 0.08, 6.96], [6.69, 8.21, 3.1], [10.65, 5.74, 3.15], [5.19, 5.69, 8.6], [6.6, 4.08, 10.09], [0.11, 0.62, 3.09], [2.39, 7.68, 5.15], [2.94, 6.18, 7.38], [8.93, 6.53, 0.65], [7.45, 8.93, 5.91], [1.82, 1.29, 0.62], [7.98, 5.9, 8.96], [1.8, 9.14, 2.76], [10.3, 9.1, 5.29], [1.12, 9.11, 7.77], [7.26, 2.74, 1.92], [7.69, 10.52, 1.41]], "O": [[10.62, 6.12, 9.11], [5.8, 3.59, 4.08], [3.51, 5.0, 10.48], [5.04, 6.22, 4.05], [7.71, 1.3, 10.1], [8.39, 10.52, 4.0], [5.15, 10.52, 2.38], [0.35, 6.74, 6.51], [1.32, 3.91, 0.85], [7.72, 5.24, 3.25], [8.75, 6.05, 5.22], [5.22, 1.87, 9.68], [7.29, 2.22, 7.62], [6.92, 4.57, 6.9], [4.79, 10.27, 10.45], [2.24, 9.2, 10.23], [9.67, 8.5, 2.6], [1.87, 4.97, 5.22], [1.95, 10.48, 5.01], [2.3, 1.92, 5.98], [9.6, 3.53, 3.9], [2.79, 5.36, 2.43], [7.9, 2.15, 5.13], [4.13, 2.6, 1.13], [2.35, 2.95, 9.2], [1.87, 2.9, 3.34], [10.64, 1.59, 5.49], [4.29, 3.08, 7.2], [9.87, 4.08, 7.11], [6.32, 8.06, 10.29], [0.05, 1.71, 8.31]], "Si": [[3.67, 1.54, 6.78], [8.81, 9.94, 5.49], [2.61, 9.17, 4.25], [9.39, 5.55, 10.01], [5.52, 9.18, 9.48], [6.58, 4.1, 2.74], [5.11, 8.92, 2.81], [6.67, 4.86, 8.53], [10.67, 8.36, 6.78], [1.88, 6.35, 6.03], [9.29, 5.12, 3.88], [4.52, 6.93, 7.67], [8.84, 0.34, 0.29]], "Zr": [[8.99, 1.75, 3.21], [0.22, 8.29, 9.71], [6.0, 0.97, 1.11], [3.31, 1.19, 9.94]]}}, "density": {"method": "The volume that VASP's r²SCAN+rVV10 gave after the learned potential's quench.", "known_error": "It was 4% from the measured density (root mean square) in 45 oxide glasses and dense films.", "g_per_cm3": 4.99}, "thermal_conductivity": {"method": "Calculated by the harmonic theory of Allen and Feldman, in r²SCAN+rVV10 without spin, by our plane-wave PAW DFT code. That relaxed the cell's atoms again at its volume, to 0.003 eV/Å, and found its force constants by perturbation theory, at 500 eV and Γ. They were interpolated to 4×4×4 wavevectors, with the long-ranged forces of the Born charges. A mode's diffusivity sums its couplings to the others by the heat flux, and we gave that sum's delta function a Gaussian's standard deviation of 1.4 meV, which is four spacings of the lower half of the modes. The modes have Bose–Einstein statistics, and the structure is frozen at every temperature. Anharmonicity, the long free paths of sound waves, any electrons' heat and a film's interfaces are left out.", "known_error": "It usually reads low, and it failed its check on films. For about 55 bulk oxide glasses at room temperature, it gave a median 0.8 of the measured value, and 0.65 to 1.1 for eight in ten. About a quarter of those were measured as diffusivities, which we multiplied by our own heat capacities. For 19 oxide and nitride films the median was 0.8 too, but that range was 0.5 to 1.6, and it predicted the changes between one laboratory's films no better than assuming none. In–Zn and In–Ga–Zn oxides read 0.45 to 0.75, and no oxide of Hf or Zr could be checked. Other temperatures are nearly unchecked, and the cold values can be much lower still, as Si₃N₄'s was at 100 K.", "at_300_k_w_per_m_k": 0.893, "along_x_y_and_z_at_300_k_w_per_m_k": [0.963, 0.857, 0.859], "by_temperature_w_per_m_k": {"100 K": 0.37, "150 K": 0.561, "200 K": 0.705, "250 K": 0.813, "300 K": 0.893, "400 K": 0.999, "500 K": 1.06, "600 K": 1.1}}, "dielectric_response": {"method": "Perturbation theory in r²SCAN+rVV10 by our DFT code, on a shifted 2×2×2 mesh, with the ions' part from the harmonic modes at Γ. One soft mode can dominate that part in a cell.", "known_error": "These weren't themselves checked against measurements. In 356 oxide cells both constants were a median 2% above those of a method in VASP, whose static constant erred by about 25% against measured oxides. That one was 1.6 to 1.8 times too high for five of nine films with much La or Zr, and only 0.4 to 0.6 of the four highest measured constants, those of Nb₂O₅, SrTa₂O₆, LaLuO₃ and a bismuth borate.", "electronic_dielectric_constant": 4.23, "static_dielectric_constant": 12.6, "mean_born_charges_e": {"Al": 2.78, "Hf": 4.64, "N": -2.57, "O": -2.25, "Si": 3.23, "Zr": 4.63}}, "run_times": ["r²SCAN+rVV10 relaxation, perturbation theory with a field and Allen–Feldman sums in our DFT code (103 atoms): 478 s on 16 vCPUs (AMD EPYC)."]}